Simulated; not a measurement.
{"material": "amorphous Y₃₉Hf₃₁Zr₃₀ oxynitride with 29% N", "nominal_atomic_percent": {"Hf": 12.03, "N": 17.74, "O": 43.44, "Y": 15.14, "Zr": 11.64}, "how_its_cells_were_made": "The learned potential PET-MAD-S 1.6 cooled 6 melts of about 100 atoms (starting temperature 4400 to 4500 K) at 98 to 290 K/ps, with its pressure corrected to DFT's, to 45% of their starting temperature, and then to 300 K in a few ps. VASP, in r²SCAN+rVV10 without spin, then relaxed each glass's atoms and volume at 0 K. Springs kept the hot anions from pairing. So fast a quench leaves more disorder than a real glass has, and the composition may really crystallise or unmix.", "cell": "Number 6 of 6. One cell's values scatter about the glass's.", "atoms_in_the_cell": {"Hf": 12, "N": 18, "O": 42, "Y": 14, "Zr": 12}, "structure": {"method": "A learned potential's quench, last relaxed in r²SCAN+rVV10 by our DFT code.", "cubic_cell_side_angstrom": 10.942, "positions_angstrom": {"Hf": [[10.71, 7.74, 3.19], [8.45, 1.82, 0.77], [3.06, 6.24, 7.57], [10.47, 10.39, 0.96], [7.71, 0.48, 6.43], [4.92, 5.61, 4.85], [8.12, 10.36, 3.61], [2.32, 0.31, 6.63], [0.0, 0.49, 4.26], [6.47, 1.3, 9.06], [4.92, 0.36, 4.75], [2.98, 0.56, 10.1]], "N": [[2.55, 2.58, 10.41], [8.85, 1.1, 4.82], [3.39, 1.67, 5.07], [0.86, 0.19, 2.42], [6.09, 2.51, 0.18], [8.67, 0.21, 1.84], [6.09, 1.75, 5.92], [10.02, 8.35, 1.33], [0.06, 2.71, 3.6], [9.78, 9.43, 4.22], [1.71, 8.24, 3.0], [1.0, 5.29, 8.82], [4.26, 7.07, 6.2], [3.52, 4.38, 5.68], [1.05, 9.96, 5.62], [10.34, 1.52, 0.08], [4.35, 8.88, 1.03], [7.96, 0.6, 10.1]], "O": [[0.74, 4.29, 6.2], [6.38, 7.2, 4.45], [6.7, 10.35, 7.9], [8.33, 1.87, 7.78], [8.85, 4.32, 4.74], [10.23, 6.96, 5.33], [6.67, 10.11, 5.13], [3.12, 1.87, 7.84], [7.15, 8.8, 10.74], [5.94, 1.08, 3.06], [5.83, 5.33, 10.03], [5.75, 4.18, 3.29], [3.65, 0.71, 1.26], [1.73, 10.09, 0.1], [6.13, 6.79, 1.44], [3.59, 4.4, 8.38], [6.92, 9.14, 2.46], [0.54, 5.79, 3.23], [3.88, 6.6, 3.4], [1.43, 6.97, 0.21], [2.05, 10.5, 8.52], [1.53, 7.32, 6.78], [10.28, 9.91, 9.85], [0.86, 1.63, 5.81], [10.3, 7.72, 8.29], [4.9, 0.22, 9.78], [4.18, 4.59, 0.96], [9.1, 4.97, 7.43], [3.97, 10.08, 6.22], [3.4, 7.5, 9.03], [2.54, 3.57, 2.81], [5.86, 3.17, 8.38], [4.08, 9.67, 3.63], [0.05, 2.28, 8.24], [8.14, 7.96, 6.43], [8.74, 6.52, 3.06], [6.57, 5.05, 6.01], [6.55, 7.39, 8.43], [9.41, 10.36, 7.34], [8.43, 6.0, 0.11], [8.31, 3.45, 2.1], [0.09, 4.31, 1.09]], "Y": [[4.43, 2.64, 2.21], [7.04, 5.21, 8.17], [8.29, 8.89, 8.82], [5.27, 7.5, 10.3], [6.69, 4.75, 1.16], [7.24, 2.85, 4.17], [1.1, 2.34, 1.44], [5.91, 10.65, 0.9], [2.71, 8.37, 5.06], [9.92, 2.93, 6.31], [5.9, 8.52, 6.59], [10.65, 5.86, 10.63], [1.35, 8.52, 9.46], [2.34, 5.91, 1.94]], "Zr": [[4.49, 2.91, 6.71], [10.35, 8.87, 6.23], [8.11, 7.69, 1.25], [8.15, 6.38, 5.09], [2.61, 9.8, 1.99], [9.82, 0.83, 9.11], [10.87, 5.92, 7.2], [10.06, 4.37, 2.99], [1.94, 3.22, 4.75], [5.19, 8.05, 2.72], [4.56, 3.71, 10.14], [1.69, 3.36, 8.68]]}}, "density": {"method": "The volume that VASP's r²SCAN+rVV10 gave after the learned potential's quench.", "known_error": "It was 4% from the measured density (root mean square) in 45 oxide glasses and dense films.", "g_per_cm3": 6.85}, "thermal_conductivity": {"method": "Calculated by the harmonic theory of Allen and Feldman, in r²SCAN+rVV10 without spin, by our plane-wave PAW DFT code. That relaxed the cell's atoms again at its volume, to 0.003 eV/Å, and found its force constants by perturbation theory, at 500 eV and Γ. They were interpolated to 4×4×4 wavevectors, with the long-ranged forces of the Born charges. A mode's diffusivity sums its couplings to the others by the heat flux, and we gave that sum's delta function a Gaussian's standard deviation of 1.1 meV, which is four spacings of the lower half of the modes. The modes have Bose–Einstein statistics, and the structure is frozen at every temperature. Anharmonicity, the long free paths of sound waves, any electrons' heat and a film's interfaces are left out.", "known_error": "It usually reads low, and it failed its check on films. For about 55 bulk oxide glasses at room temperature, it gave a median 0.8 of the measured value, and 0.65 to 1.1 for eight in ten. About a quarter of those were measured as diffusivities, which we multiplied by our own heat capacities. For 19 oxide and nitride films the median was 0.8 too, but that range was 0.5 to 1.6, and it predicted the changes between one laboratory's films no better than assuming none. In–Zn and In–Ga–Zn oxides read 0.45 to 0.75, and no oxide of Hf or Zr could be checked. Other temperatures are nearly unchecked, and the cold values can be much lower still, as Si₃N₄'s was at 100 K.", "at_300_k_w_per_m_k": 0.888, "along_x_y_and_z_at_300_k_w_per_m_k": [0.94, 0.841, 0.883], "by_temperature_w_per_m_k": {"100 K": 0.455, "150 K": 0.625, "200 K": 0.746, "250 K": 0.83, "300 K": 0.888, "400 K": 0.959, "500 K": 0.997, "600 K": 1.02}}, "dielectric_response": {"method": "Perturbation theory in r²SCAN+rVV10 by our DFT code, on a shifted 2×2×2 mesh, with the ions' part from the harmonic modes at Γ. One soft mode can dominate that part in a cell.", "known_error": "These weren't themselves checked against measurements. In 356 oxide cells both constants were a median 2% above those of a method in VASP, whose static constant erred by about 25% against measured oxides. That one was 1.6 to 1.8 times too high for five of nine films with much La or Zr, and only 0.4 to 0.6 of the four highest measured constants, those of Nb₂O₅, SrTa₂O₆, LaLuO₃ and a bismuth borate.", "electronic_dielectric_constant": 5.23, "static_dielectric_constant": 26.5, "mean_born_charges_e": {"Hf": 4.59, "N": -3.2, "O": -2.66, "Y": 3.9, "Zr": 4.96}}, "notes_on_the_results": {"remarks": ["1 of the 6 melts showed Bragg peaks at first, and ended amorphous only when cooled again, faster."]}, "run_times": ["r²SCAN+rVV10 relaxation, perturbation theory with a field and Allen–Feldman sums in our DFT code (98 atoms): 749 s on 16 vCPUs (AMD EPYC)."]}